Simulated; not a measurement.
{"formula": "V3IrPt2", "space_group": "P4/mmm", "property": "orbital make-up of the electronic states", "method": {"name": "r²SCAN, with Löwdin's projections of the states", "program": "our DFT code", "known_error": "In our tests on 61 crystals, our DFT code and VASP agreed within 0.05 eV on a centre and 1 point on a share nine times in ten, but another choice of orbitals often changes a share by 10 to 60% of itself, and typically moves a centre by 0.1 eV, or by 0.3 for an early metal's d and 0.7 for a metal's p."}, "notes": ["Our DFT code projects the states on free atoms' orbitals, made orthogonal by Löwdin's method, and our own script averages over energy, so counts and shares are approximate.", "A shell's centre is the mean energy of the middle 80% of its filled states, over all its element's atoms, and its marks are the means around their 10% and 90% points. Its count includes its share of the bonds, so a formally empty shell has one too.", "Energies are from the Fermi level, and states are counted down to −12 eV, or −17 for V 3d. A shell may have gaps between its marks, so its centre is a mean and needn't be a level. Weight in a distant band can pull a mark far out, and the centre too.", "Densities of states are of both spins, and are converged to about 5%, except beside narrow peaks and in dips. Those at the Fermi level are averaged over about 0.1 eV, so beside a steep edge they take in its tail.", "The rest of the states lies in shells that aren't named, such as most elements' outer s, or in no orbital, as between the atoms. Most metals' empty p shells aren't projected on, so their neighbours' counts and shares take in part of that weight.", "These states are calculated without spin–orbit coupling, which would split Ir 5d and Pt 5d.", "The remaining notes are on the crystal's structure and ground state.", "r²SCAN can give a metal moments that are too large, or that the real one lacks, and can choose the wrong order."], "values": {"filled_shells": {"V 3d": {"electrons_per_atom": 3.9, "centre_eV": -1.91, "lower_mark_eV": -5.2, "upper_mark_eV": -0.3}, "Ir 5d": {"electrons_per_atom": 7.9, "centre_eV": -3.54, "lower_mark_eV": -5.6, "upper_mark_eV": -1.2}, "Pt 5d": {"electrons_per_atom": 8.9, "centre_eV": -4.28, "lower_mark_eV": -6.1, "upper_mark_eV": -2.1}}, "states_at_the_fermi_level_per_eV_per_atom": 0.67, "mean_states_per_eV_per_atom_in_ranges_from_the_fermi_level": {"−1.5 to 0 eV": 1.04, "−0.3 to 0 eV": 0.9, "0 to 0.3 eV": 0.59, "0 to 1.5 eV": 0.91}, "shares_at_the_fermi_level_percent": {"V 3d": 70, "Ir 5d": 10, "Pt 5d": 10, "the rest": 10}, "states_at_the_fermi_level_per_eV_per_atom_of_its_element": {"V 3d": 0.94, "Ir 5d": 0.4, "Pt 5d": 0.2}}, "structure": {"cell": {"a": 2.718, "c": 11.405}, "sites": [["V", "1a", 0, 0, 0], ["V", "2g", 0, 0, 0.34], ["Ir", "1d", 0.5, 0.5, 0.5], ["Pt", "2h", 0.5, 0.5, 0.1678]], "relaxed_in": "r²SCAN", "starting_structure": "a calculated one from the Alexandria database"}, "ground_state": {"method": "r²SCAN", "program": "our DFT code", "energy_above_hull_meV_per_atom": 41, "magnetic_order": "antiferromagnetic"}, "notes_on_the_results": {"notes": ["Within 1.5 eV of the Fermi level the density of states, per eV and atom and averaged over about 0.1 eV, is highest (1.69) at the upper end of that range. Within 1.5 eV of the Fermi level it is lowest (0.58) at +0.15 eV.", "The remaining notes are on the crystal's structure and ground state.", "Another structure of this formula, one from Alexandria in space group Imma, lies 9 meV per atom below the crystal."]}, "run_times": {"this_property": ["Our DFT code, r²SCAN single point with density of states (12 atoms, 243 k-points, 1,734-point k-mesh for the density of states, spin-polarised): 45 s on 16 vCPUs (Intel Xeon)."]}}